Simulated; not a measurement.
{"formula": "Zn3FeCr8Se16", "space_group": "R3m", "property": "magnetic ground state among collinear orders", "method": {"name": "r²SCAN", "program": "dft", "known_error": "On insulators without a U in our tests, it told rightly whether a magnet has a net moment or is an antiferromagnet in 124 of 135, missed measured ordered moments by 0.4 μB on average, and gave an order to 9 of 22 that really have none. Its competing phases and elements may have used any of our builds. Put on one zero, their energies agreed within 0.13 meV per atom in nine of ten, but about one magnetic run in fifty ended in another state."}, "notes": ["The moments are spins alone, and a site's is that within a sphere whose radius is about 0.4 of its atom's shortest bond.", "A label such as Cr1 counts that element's sites, in the structure's order.", "r²SCAN's large moments can open a gap in a chalcogenide or pnictide of Fe, Co or Ni that is really a metal, as FeSe is, though a real gap may also be over twice as wide."], "caution": "Some of these results are doubtful; see the notes after them.", "structure": {"cell": {"a": 7.446, "c": 36.474}, "sites": [["Zn", "3a", 0, 0, 0], ["Zn", "3a", 0, 0, 0.125], ["Zn", "3a", 0, 0, 0.5001], ["Fe", "3a", 0, 0, 0.625], ["Cr", "3a", 0, 0, 0.3122], ["Cr", "3a", 0, 0, 0.8126], ["Cr", "9b", 0.1669, 0.8331, 0.3958], ["Cr", "9b", 0.1671, 0.8329, 0.896], ["Se", "3a", 0, 0, 0.1922], ["Se", "3a", 0, 0, 0.4328], ["Se", "3a", 0, 0, 0.692], ["Se", "3a", 0, 0, 0.9328], ["Se", "9b", 0.1541, 0.8459, 0.7693], ["Se", "9b", 0.155, 0.845, 0.2694], ["Se", "9b", 0.1795, 0.8205, 0.0223], ["Se", "9b", 0.1793, 0.8207, 0.5225]], "relaxed_in": "r²SCAN", "starting_structure": "a calculated one from the Materials Project"}, "values": {"magnetic_order": "ferrimagnetic", "kind_of_order_is_decided_in_this_method": true, "net_moment_μB_per_formula_unit": 20.0, "magnetisation_T": 0.4, "site_moments_μB": {"Fe": -3.32, "Cr1": 2.89, "Cr2": 2.92, "Cr3": 2.91, "Cr4": 2.9, "Se1": -0.09, "Se2": -0.1, "Se3": -0.11, "Se4": -0.09, "Se5": -0.09, "Se6": -0.11, "Se7": -0.09, "Se8": -0.09}, "list_of_orders": [{"order": "spins opposed in 1/3 of the Cr2–Cr3 pairs at 3.72 Å, none of the Cr4–Cr4 pairs at 3.73 Å, none of the Cr2–Cr4 pairs at 3.73 Å and all of the Cr1–Fe pairs at 4.37 Å", "energy_meV_per_magnetic_atom": -16.1}, {"order": "spins opposed in none of the Cr2–Cr3 pairs at 3.72 Å, 2/3 of the Cr4–Cr4 pairs at 3.73 Å, 1/3 of the Cr2–Cr4 pairs at 3.73 Å and all of the Cr1–Fe pairs at 4.37 Å", "energy_meV_per_magnetic_atom": -14.9}, {"order": "the ground state's order (spins opposed in none of the Cr2–Cr3 pairs at 3.72 Å, none of the Cr4–Cr4 pairs at 3.73 Å, none of the Cr2–Cr4 pairs at 3.73 Å and all of the Cr1–Fe pairs at 4.37 Å)", "energy_meV_per_magnetic_atom": -14.3}, {"order": "spins opposed in all of the Cr2–Cr3 pairs at 3.72 Å, none of the Cr4–Cr4 pairs at 3.73 Å, none of the Cr2–Cr4 pairs at 3.73 Å and all of the Cr1–Fe pairs at 4.37 Å", "energy_meV_per_magnetic_atom": -8.8}, {"order": "parallel spins", "energy_meV_per_magnetic_atom": 0}]}, "ground_state": {"method": "r²SCAN", "program": "dft", "energy_above_hull_meV_per_atom": 0}, "notes_on_the_results": {"notes": ["By their coarse meshes of k-points, the list's energies can be several meV off.", "Spins are parallel out to 3.73 Å, and opposed in all of the Cr3–Fe pairs at 4.36 Å and in all of the Cr1–Fe pairs at 4.36 Å.", "This is the lowest state found from 73 collinear starts. The list's distances and energies, per Fe or Cr atom, are from rougher runs with fewer k-points, on the structure to which parallel spins first relaxed. With the two compared states relaxed and with the full k-points, this state lies 10.5 meV per Fe or Cr atom below parallel spins. The order that is lowest in the list ends 11.2 meV per Fe or Cr atom above this one. The list leaves out further states, from −11.0 up. In the list, the states at −14.3, −8.8 and 0 are metals.", "Parallel spins gain 17.9 meV per Fe or Cr atom by a distortion that changes the crystal's symmetry, to which an opposed order led, and the comparison allows for that."]}}